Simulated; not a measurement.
{"stack_from_the_bottom_up": "Cu(111) | RuAl(110)", "subject": "The electrical resistance and the adhesion of a clean, sharp join of two conductors, as at the floor of a via in a chip's wiring.", "series": ["Sharp joins of Cu and RuAl (what changes is their faces or their orientation, and with those the strains of the match)", "Sharp joins with Cu(111) (what changes is the other conductor, and with it the match of the lattices)", "Sharp joins with RuAl(110) (what changes is the other conductor, and with it the match of the lattices)"], "method": {"structure": "Plane-wave PAW r²SCAN in our DFT code, at 0 K, with a smooth cutoff centred on 450 eV and no spin–orbit coupling. The slab has 170 atoms and 100 Å², with vacuum beyond it and a dipole correction. Its crystals share one plane lattice, at which each bulk was relaxed along the normal. Each lead's outer planes keep that bulk's spacing, and the upper ones move as one block. The rest was relaxed with 10 k-points in the plane and 0.2 eV of Gaussian smearing, without spin.", "search": "The learned potentials PET-MAD-XS and PET-MAD proposed forms, in 450 relaxations and short anneals. Those varied each crystal's translation and twin, and the number of each lead's atoms at its face (by whole formula units), which come from or go to its bulk. 2 of 2 independent searches ended within 0.01 J/m² of PET-MAD's lowest. r²SCAN relaxed 6 forms, and the lowest that kept both leads' crystals whole is given. The faces, their terminations and orientation, and the repeat were chosen, and not searched. The interfaces were kept sharp, so mixing and reaction weren't tried.", "resistance": "Landauer transmission at zero bias between two semi-infinite perfect crystals, from plane-wave PAW DFT in our DFT code, in r²SCAN, PBEsol and LDA, all on one structure. The junction's potential comes from a slab of 340 atoms, with about 15 Å or more of each crystal, k-points that span 38 Å or more, a Gaussian smearing of 0.1 eV and no search for lower electronic states. Each crystal's potential comes from a bulk run of its own. The plane waves fade out smoothly around 450 eV in r²SCAN, 360 eV in PBEsol and 450 eV in LDA. The conductance per area, G, is averaged over the electrons' energies at 300 K, with the atoms at rest, and is summed over 56 inequivalent k-points in r²SCAN, on a fixed mesh of 18×6. With G₁ and G₂ the perfect crystals' ballistic conductances, the specific resistance is 1/G − (1/G₁ + 1/G₂)/2, a formula that takes the arriving electrons' directions to be randomised. G is both spins' sum, as if they mixed freely in the crystals. 1 fΩ m² is 10⁻¹⁵ Ω m².", "adhesion": "The work of adhesion parts two materials. A bare lead is left with a perfect, pure face, for which any atoms come from or go to its bulk. Each half keeps the stack's plane lattice, and was shaken and relaxed by r²SCAN, with no search for reconstructions. The energies are single points with 18 k-points and 0.15 eV of smearing, extrapolated to none, each with a search for lower electronic states, which tries other magnetic orders in r²SCAN only. PBEsol and RPBE use r²SCAN's structures, scaled evenly to their own mean volume of the two leads."}, "checks_and_errors": {"resistance": "This method missed its lab check. On sharp joins of 27 pairs of elemental metals, the main method differed from the resistances measured in cold, mostly sputtered multilayers by a factor of 1.8 on average, with 16 too high, and several off by over threefold. A magnet counted by a quarter of the sum of its two spins' resistances. Without the 4 pairs that mix most in those samples the mean factor was 1.6. Where two pairs' measurements differ by over 75%, it ordered them rightly 83% of the time. Through a layer of h-BN it was many orders of magnitude under the one measurement, whose transferred sheet may not have been in clean contact. We found no usable measurement for a conducting liner, a residue or a compound's join. As a second code, SIESTA with TBtrans repeated 88 of our smaller junctions in PBEsol, on the same structures and by the same formula. Of those, 53 had a liner or residue, and 81 were drawn at random. It gave no result on 2 more. It hadn't finished 2 more. Our DFT code's whole resistance differed from SIESTA's by a median 1.9%, and by at most 17%.", "adhesion": "Works of adhesion missed our lab check, on 12 similar pairs, nearly all with Cu. Clean cells at 0 K differed from the measurements, most of which were made hot, by 99% of their size on average (10 too high).", "our_tests_of_these_stacks": "In 12 stacks, longer leads with refined k-points moved the resistance by under 4%, but by 9% through graphene. In eight, denser k-points moved the work by under 1%. Relaxing 4 Å more of each lead moved the work by up to 3%, and the resistance by up to 4% in six joins and by 5, 9 and 21% through three crystalline films. In 12 joins drawn at random, a search of twice the effort from another seed found a form over 0.01 J/m² lower once, by 0.02 J/m². Another orientation can change both values far more. ", "limits": "A real join is often rough, mixed or contaminated. A small repeat has no widely spaced misfit dislocations, and fixes the crystals' orientation and strain."}, "layers_in_r²SCAN": {"lower Cu": {"crystal": "fcc", "surface_cells": 18, "principal_strains_in_the_plane_percent": [1.3, -0.7], "strain_along_the_normal_percent": -0.2}, "upper RuAl": {"crystal": "CsCl type", "surface_cells": 8, "principal_strains_in_the_plane_percent": [0.7, -1.2], "strain_along_the_normal_percent": 0.1, "least_angle_between_its_closest_rows_and_those_of_the_crystal_below_deg": 0}, "atoms_added_to_the_lower_and_the_upper_lead's_perfect_face": [0, 0]}, "resistance": {"by_method": {"r²SCAN": {"specific_resistance_fOhm_m2": 1.05, "conductance_per_fOhm_m2": 0.5347, "perfect_crystal's_ballistic_conductance_per_fOhm_m2": {"lower Cu": 1.12, "upper RuAl": 1.36}, "percent_of_channels_reflected": {"lower Cu": 52.1, "upper RuAl": 60.7}, "percent_that_must_reflect_for_want_of_a_channel_at_the_same_wavevector_of_this_cell": {"lower Cu": 1.0, "upper RuAl": 19.0}, "specific_resistance_by_spin_fOhm_m2": {"up": 2.17, "down": 2.05}, "change_in_the_resistance_on_every_other_k_point_percent": 1.3}, "PBEsol": {"specific_resistance_fOhm_m2": 1.0, "conductance_per_fOhm_m2": 0.5497, "perfect_crystal's_ballistic_conductance_per_fOhm_m2": {"lower Cu": 1.12, "upper RuAl": 1.36}, "percent_of_channels_reflected": {"lower Cu": 50.7, "upper RuAl": 59.7}, "percent_that_must_reflect_for_want_of_a_channel_at_the_same_wavevector_of_this_cell": {"lower Cu": 1.0, "upper RuAl": 19.0}, "specific_resistance_by_spin_fOhm_m2": {"up": 2.01, "down": 2.01}, "change_in_the_resistance_on_every_other_k_point_percent": 0.9}, "LDA": {"specific_resistance_fOhm_m2": 0.997, "conductance_per_fOhm_m2": 0.5522, "perfect_crystal's_ballistic_conductance_per_fOhm_m2": {"lower Cu": 1.12, "upper RuAl": 1.36}, "percent_of_channels_reflected": {"lower Cu": 50.6, "upper RuAl": 59.5}, "percent_that_must_reflect_for_want_of_a_channel_at_the_same_wavevector_of_this_cell": {"lower Cu": 1.0, "upper RuAl": 19.0}, "specific_resistance_by_spin_fOhm_m2": {"up": 1.99, "down": 1.99}, "change_in_the_resistance_on_every_other_k_point_percent": 0.8}}, "range_across_methods_as_percent_of_their_mean": 5.7, "what_it_adds_to_a_via_of_10_by_10_nm_in_r²SCAN_ohm": 10.5, "specific_resistance_if_the_join_scattered_every_electron_at_random_from_r²SCAN's_leads_fOhm_m2": 0.815, "spin": "r²SCAN's resistance is with spin, and with moments of up to 0.3 μB at or near the join. Without spin the same structure has 1.02 fΩ m² (4% less). PBEsol and LDA lost those moments, which may be an artefact of r²SCAN, so the value without spin is the one to compare across methods.", "r²SCAN_without_spin": {"specific_resistance_fOhm_m2": 1.02, "conductance_per_fOhm_m2": 0.5463, "perfect_crystal's_ballistic_conductance_per_fOhm_m2": {"lower Cu": 1.12, "upper RuAl": 1.36}, "percent_of_channels_reflected": {"lower Cu": 51.1, "upper RuAl": 59.8}, "percent_that_must_reflect_for_want_of_a_channel_at_the_same_wavevector_of_this_cell": {"lower Cu": 1.0, "upper RuAl": 19.0}, "change_in_the_resistance_on_every_other_k_point_percent": 0.9}}, "adhesion": {"lower Cu | upper RuAl": {"work_of_adhesion_J_m2": {"r²SCAN": 3.15, "PBEsol": 3.33, "RPBE": 2.43}, "work_functions_of_the_parted_faces_in_r²SCAN_eV": {"lower half": 4.83, "upper half": 4.8}}}, "other_low_forms": [{"r²SCAN_energy_over_the_given_form_J_m2": 0.008, "atoms_added_to_the_lower_and_the_upper_lead's_perfect_face": [-2, 0], "r²SCAN_specific_resistance_fOhm_m2": 1.15}], "bonds_and_charges_in_r²SCAN": {"lower Cu | upper RuAl": {"spacing_of_the_two_first_layers_A": 2.22, "their_ranges_of_heights_A": [0.31, 0.21], "pairs_of_the_two_materials": {"Cu-Al": {"shortest_A": 2.45, "within_3.04_A": {"per_nm2": 20.0, "mean_A": 2.69}}, "Cu-Ru": {"shortest_A": 2.45, "within_3.32_A": {"per_nm2": 29.9, "mean_A": 2.75}}}, "atoms_at_the_interface": {"lower Cu": {"Cu": {"atoms": 18, "mean_bader_charge_e": -0.09, "mean_hirshfeld_moment_muB": 0.0}}, "upper RuAl": {"Ru": {"atoms": 8, "mean_bader_charge_e": -1.7, "mean_hirshfeld_moment_muB": 0.16}, "Al": {"atoms": 8, "mean_bader_charge_e": 1.99, "mean_hirshfeld_moment_muB": 0.0}}}}, "the leads' deeper relaxed planes": {"lower Cu": {"Cu": {"atoms": 36, "mean_bader_charge_e": 0.0, "mean_hirshfeld_moment_muB": 0.0}}, "upper RuAl": {"Ru": {"atoms": 16, "mean_bader_charge_e": -2.16, "mean_hirshfeld_moment_muB": 0.03}, "Al": {"atoms": 16, "mean_bader_charge_e": 2.13, "mean_hirshfeld_moment_muB": 0.0}}}, "net_bader_charge_e_per_nm2": {"lower Cu": -1.7, "upper RuAl": 1.7}}, "notes": ["In PBEsol and LDA: some or all of the moments that the run started with faded.", "The largest moment between the leads is 0.3 μB in r²SCAN, 0.0 μB in PBEsol and 0.0 μB in LDA.", "r²SCAN found moments of up to 0.3 μB in the stack and 0.4 μB in the upper half, counting the slab's far faces. The other methods' single points lost them, so those moments may be an artefact of r²SCAN."], "structure": {"about": "The relaxed slab. Its first 36 atoms and its next 32 are perfect crystal, which the lower and the upper lead continue.", "cell_A": [[5.1118, 0.0, 0.0], [-1.4932, 19.5959, 0.0], [0.0, 0.0, 32.0]], "atoms_A": [["Cu", 0.016, 2.82, 8.561], ["Cu", 3.826, 4.997, 8.561], ["Cu", 2.524, 7.175, 8.561], ["Cu", 1.222, 9.352, 8.561], ["Cu", -0.079, 11.529, 8.561], ["Cu", 3.73, 13.707, 8.561], ["Cu", 2.429, 15.884, 8.561], ["Cu", 1.127, 18.061, 8.561], ["Cu", 1.318, 0.643, 8.561], ["Cu", 2.572, 2.82, 8.561], ["Cu", 1.27, 4.997, 8.561], ["Cu", -0.032, 7.175, 8.561], ["Cu", 3.778, 9.352, 8.561], ["Cu", 2.476, 11.529, 8.561], ["Cu", 1.175, 13.707, 8.561], ["Cu", -0.127, 15.884, 8.561], ["Cu", 3.683, 18.061, 8.561], ["Cu", 3.874, 0.643, 8.561], ["Cu", 3.854, 3.525, 6.5], ["Cu", 2.552, 5.702, 6.5], ["Cu", 1.25, 7.88, 6.5], ["Cu", -0.051, 10.057, 6.5], ["Cu", 3.758, 12.234, 6.5], ["Cu", 2.457, 14.412, 6.5], ["Cu", 1.155, 16.589, 6.5], ["Cu", -0.147, 18.766, 6.5], ["Cu", 0.044, 1.348, 6.5], ["Cu", 1.298, 3.525, 6.5], ["Cu", -0.004, 5.702, 6.5], ["Cu", 3.806, 7.88, 6.5], ["Cu", 2.504, 10.057, 6.5], ["Cu", 1.203, 12.234, 6.5], ["Cu", -0.099, 14.412, 6.5], ["Cu", 3.711, 16.589, 6.5], ["Cu", 2.409, 18.766, 6.5], ["Cu", 2.6, 1.348, 6.5], ["Ru", -0.441, 8.429, 23.281], ["Ru", 2.941, 5.98, 23.281], ["Ru", 1.211, 3.53, 23.281], ["Ru", 4.592, 1.081, 23.281], ["Ru", 1.369, 18.227, 23.281], ["Ru", -0.362, 15.778, 23.281], ["Ru", 3.02, 13.328, 23.281], ["Ru", 1.29, 10.879, 23.281], ["Al", 0.385, 5.98, 23.281], ["Al", 3.767, 3.53, 23.281], ["Al", 2.036, 1.081, 23.281], ["Al", -1.187, 18.227, 23.281], ["Al", 2.194, 15.778, 23.281], ["Al", 0.464, 13.328, 23.281], ["Al", 3.846, 10.879, 23.281], ["Al", 2.115, 8.429, 23.281], ["Ru", 1.25, 7.204, 25.392], ["Ru", 4.632, 4.755, 25.392], ["Ru", 2.901, 2.305, 25.392], ["Ru", -0.322, 19.452, 25.392], ["Ru", 3.059, 17.002, 25.392], ["Ru", 1.329, 14.553, 25.392], ["Ru", -0.401, 12.103, 25.392], ["Ru", 2.98, 9.654, 25.392], ["Al", 2.076, 4.755, 25.392], ["Al", 0.346, 2.305, 25.392], ["Al", 2.234, 19.452, 25.392], ["Al", 0.504, 17.002, 25.392], ["Al", 3.885, 14.553, 25.392], ["Al", 2.155, 12.103, 25.392], ["Al", 0.425, 9.654, 25.392], ["Al", 3.806, 7.204, 25.392], ["Cu", 3.896, 0.823, 14.789], ["Cu", 2.421, 3.075, 14.636], ["Cu", 1.138, 5.183, 14.762], ["Cu", -0.085, 7.24, 14.694], ["Cu", 3.893, 9.347, 14.637], ["Cu", 2.574, 11.441, 14.771], ["Cu", 1.067, 13.577, 14.734], ["Cu", -0.228, 15.88, 14.907], ["Cu", -1.372, 18.21, 14.804], ["Cu", 1.362, 0.893, 14.75], ["Cu", -0.139, 3.04, 14.77], ["Cu", 3.665, 5.157, 14.675], ["Cu", 2.529, 7.277, 14.69], ["Cu", 1.304, 9.324, 14.746], ["Cu", 0.014, 11.413, 14.599], ["Cu", 3.629, 13.645, 14.804], ["Cu", 2.328, 15.849, 14.798], ["Cu", 1.173, 18.172, 14.898], ["Cu", 2.587, 1.446, 12.676], ["Cu", 1.198, 3.62, 12.634], ["Cu", -0.087, 5.766, 12.64], ["Cu", 3.767, 7.92, 12.604], ["Cu", 2.499, 10.1, 12.651], ["Cu", 1.22, 12.271, 12.633], ["Cu", -0.143, 14.489, 12.734], ["Cu", 3.663, 16.665, 12.779], ["Cu", 2.387, 18.845, 12.739], ["Cu", 0.015, 1.437, 12.69], ["Cu", 3.784, 3.613, 12.632], ["Cu", 2.461, 5.769, 12.633], ["Cu", 1.203, 7.926, 12.641], ["Cu", -0.039, 10.075, 12.576], ["Cu", 3.761, 12.292, 12.675], ["Cu", 2.41, 14.466, 12.721], ["Cu", 1.099, 16.671, 12.768], ["Cu", -0.152, 18.864, 12.749], ["Cu", 1.293, 2.105, 10.613], ["Cu", -0.03, 4.292, 10.586], ["Cu", 3.778, 6.462, 10.584], ["Cu", 2.485, 8.65, 10.596], ["Cu", 1.212, 10.834, 10.582], ["Cu", -0.091, 13.024, 10.623], ["Cu", 3.703, 15.196, 10.652], ["Cu", 2.401, 17.357, 10.658], ["Cu", 1.104, 19.531, 10.638], ["Cu", 3.852, 2.11, 10.607], ["Cu", 2.527, 4.286, 10.594], ["Cu", 1.219, 6.467, 10.593], ["Cu", -0.063, 8.639, 10.57], ["Cu", 3.758, 10.838, 10.603], ["Cu", 2.468, 13.023, 10.614], ["Cu", 1.15, 15.197, 10.647], ["Cu", -0.159, 17.363, 10.664], ["Cu", -1.451, 19.525, 10.642], ["Ru", -0.478, 12.186, 16.872], ["Ru", 2.851, 9.667, 16.886], ["Ru", 1.238, 7.194, 16.879], ["Ru", -0.365, 4.735, 16.894], ["Ru", 2.985, 2.23, 16.88], ["Ru", -0.33, 19.379, 16.941], ["Ru", 3.063, 17.006, 16.926], ["Ru", 1.349, 14.634, 16.933], ["Al", 0.295, 9.687, 17.001], ["Al", 3.794, 7.201, 16.988], ["Al", 2.19, 4.715, 17.001], ["Al", 0.428, 2.243, 17.043], ["Al", 2.229, 19.394, 17.07], ["Al", 0.508, 17.005, 17.083], ["Al", 3.9, 14.615, 17.082], ["Al", 2.08, 12.172, 17.057], ["Ru", 1.242, 10.888, 19.066], ["Ru", -0.471, 8.435, 19.049], ["Ru", 2.963, 5.969, 19.051], ["Ru", 1.255, 3.519, 19.068], ["Ru", 4.623, 1.065, 19.099], ["Ru", 1.372, 18.225, 19.124], ["Ru", -0.358, 15.783, 19.126], ["Ru", 2.994, 13.345, 19.103], ["Al", 2.085, 8.424, 19.041], ["Al", 0.407, 5.981, 19.047], ["Al", 3.809, 3.514, 19.027], ["Al", 2.066, 1.074, 19.051], ["Al", -1.187, 18.215, 19.096], ["Al", 2.199, 15.792, 19.096], ["Al", 0.439, 13.337, 19.048], ["Al", 3.799, 10.893, 19.017], ["Ru", 2.967, 9.656, 21.157], ["Ru", 1.249, 7.204, 21.162], ["Ru", 4.643, 4.752, 21.161], ["Ru", 2.918, 2.308, 21.167], ["Ru", -0.311, 19.458, 21.183], ["Ru", 3.061, 17.003, 21.194], ["Ru", 1.32, 14.547, 21.183], ["Ru", -0.419, 12.1, 21.164], ["Al", 3.805, 7.204, 21.175], ["Al", 2.088, 4.759, 21.18], ["Al", 0.362, 2.311, 21.188], ["Al", 2.245, 19.455, 21.204], ["Al", 0.505, 17.003, 21.213], ["Al", 3.877, 14.551, 21.205], ["Al", 2.137, 12.097, 21.187], ["Al", 0.41, 9.649, 21.178]]}, "run_times": ["r²SCAN relaxation of a bulk crystal, in our DFT code (1 atoms): 5 s on 8 vCPUs (AMD EPYC).", "r²SCAN relaxation of a bulk crystal, in our DFT code (2 atoms): 8 s on 16 vCPUs (AMD EPYC).", "r²SCAN relaxation of the bulk crystals on their common plane lattice, in our DFT code (1 atoms): 61 s on 16 vCPUs (AMD EPYC).", "search for the stack's forms with the learned potentials PET-MAD-XS and PET-MAD, 2 runs (168 atoms): 847 to 1,508 s each on 16 vCPUs (AMD EPYC, Intel Xeon).", "r²SCAN relaxation of the stack, in our DFT code, 6 runs (167 to 170 atoms): 17 to 69 s each on one H200.", "r²SCAN single point of a strained bulk crystal, in our DFT code (1 atoms): 56 s on 16 vCPUs (AMD EPYC).", "r²SCAN single point, in our DFT code (170 atoms): 178 s on one H100.", "r²SCAN single point, in our DFT code, 3 runs (80 to 168 atoms): 36 to 119 s each on one H200.", "r²SCAN relaxation of one of the parted halves, in our DFT code (90 atoms): 11 s on one H200.", "PBEsol relaxation of a bulk crystal, in our DFT code (1 atoms): 5 s on 8 vCPUs (AMD EPYC).", "PBEsol relaxation of a bulk crystal, in our DFT code (2 atoms): 9 s on 16 vCPUs (AMD EPYC).", "PBEsol single point, in our DFT code, 3 runs (80 to 170 atoms): 14 to 27 s each on one H200.", "RPBE relaxation of a bulk crystal, in our DFT code (1 atoms): 5 s on 8 vCPUs (AMD EPYC).", "RPBE relaxation of a bulk crystal, in our DFT code (2 atoms): 11 s on 16 vCPUs (AMD EPYC).", "RPBE single point, in our DFT code, 3 runs (80 to 170 atoms): 19 to 30 s each on one H200.", "r²SCAN relaxation of one of the parted halves, in our DFT code (80 atoms): 11 s on one H100.", "r²SCAN transmission in our DFT code, 2 runs (338 to 340 atoms): 465 to 472 s each on one H200.", "PBEsol transmission in our DFT code (340 atoms): 328 s on one H200.", "LDA transmission in our DFT code (340 atoms): 383 s on one H200.", "r²SCAN transmission in our DFT code (340 atoms): 206 s on one H100."]}